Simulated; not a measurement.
{"property": "capture of carriers at a defect's level", "host": "crystalline InGaZnO₄, with Ga and Zn ordered in rows", "formula": "InGaZnO4", "space_group": "P2/m", "defect": "Al on a site of Ga next to a vacancy of Zn", "symbol": "Al_Ga–v_Zn", "level": "(+1/0)", "series": ["Capture at the levels of Al_Ga–v_Zn in crystalline InGaZnO₄, with Ga and Zn ordered in rows", "Capture at the (+1/0) level of Al_Ga in crystalline InGaZnO₄, with Ga and Zn ordered in rows, alone and with a neighbouring defect", "Capture at the (+1/0) level of v_Zn in crystalline InGaZnO₄, with Ga and Zn ordered in rows, alone and with a neighbouring defect"], "method": "Every value is calculated by DFT, and not measured, in our plane-wave PAW DFT code. Each is under its method's name: the screened hybrid HSE06; DD-r²SCAN, which is r²SCAN with a share of 1/ε∞ = 0.247 of unscreened exact exchange; the middle-range hybrid HISS; or plain r²SCAN, whose gap is too narrow. The cell has 168 sites, on r²SCAN's lattice, with one mean-value k-point and smooth cutoffs centred on 510 eV (HSE06 and HISS) and 540 eV (DD-r²SCAN and r²SCAN). Each charge's start came from a search of many sites, shapes and spins in r²SCAN and HSE06, on an earlier build. HSE06 relaxed those starts. To find two states that a downhill path joins, one charge's structure is then given the other charge and relaxed. Each method relaxed both states at those spins, and followed each along the line through the minima, with closed shells kept unpolarised. Lower electronic states were searched for at both minima's structures, and not at the other points. The points take a looser SCF tolerance than the default, which moved a test's energy by under 0.2 meV. Where the carrier leaves its orbital on the defect, the difference of the two curves is extended as a straight line. Levels have Kumagai and Oba's correction (Phys. Rev. B 89, 195205), and count from that method's own band edges. The ions beyond the cell are added, as a second vibration that a point charge displaces, to the relaxation energies, Huang–Rhys factors, light, barriers and cross-sections. Cross-sections follow Alkauskas, Yan and Van de Walle (Phys. Rev. B 90, 075202), on each method's anharmonic curves. All take HSE06's electron–phonon coupling with the bands within 26 meV of the edge, uncorrected for the cell's charge, and a point charge's Sommerfeld factor at HSE06's harmonic mean mass. That analysis is by our own code. There is no spin–orbit coupling, dispersion term, vibrational entropy or narrowing of the gap by vibrations.", "lab_check": {"result": "This kind missed most of the marks that were set before it was compared with measurements. Only its levels passed. The figures are HSE06's, mostly for Si, Ge and GaN, and no gate oxide or silicon nitride was checked.", "levels": "Passed in HSE06 and DD-r²SCAN, and missed in the other two. 55 of 57 were found, and missed by 0.13 eV on average (10% of the gap), and by up to 0.67. DD-r²SCAN's missed by 0.13, HISS's by 0.18 and r²SCAN's by 0.28. Differences within a host missed by 0.14 eV, which is 90% of their mean size, though those over 0.2 eV had the right sign in 93% of pairs. The only three in oxides (Ga₂O₃ and ZnO) were all about 0.4 eV too shallow (34 to 71% of their depth). HSE06's gaps of GaN and AlN are 8% too narrow, and the other hybrids' 5 to 16% too wide. Oxides' gaps may be further off.", "relaxation_energies": "Missed. 20 were too large by 0.17 eV on average (53% of the measured mean), as an offset and not a factor, and the other hybrids' were larger still. In GaN about 0.07 eV of that comes from how the measured ones are defined. Changes within a host were good to 28%, and those over 0.1 eV had the right sign in 96% of pairs. Ten phonon energies were 37% too low, largely as they leave out the ions beyond the cell.", "light": "Missed. All 16 energies were too low, by 0.45 eV on average (17%; DD-r²SCAN's missed by 12% and HISS's by 11%) and by up to 1.3 in ZnO, though changes over 0.2 eV within a host all had the right sign. Ten widths in GaN were within 11% on average, but their order was unreliable.", "cross_sections": "Missed badly. 30 of 44 got a value. The 16 that release under three times their relaxation energy were off by a median factor of 10, and by up to 10⁵. The other 14 were off by a median factor of about 6,000, and by up to 10¹⁰ or more, nearly all too low, as were all 7 at attractive centres.", "barriers": "Missed. The cross-sections' own had a value for only 11, which missed by 0.02 eV on average, or as much as their size. Of the 16 classical barriers on the curves, 8 were under 0.1 eV, and the rest were 0.12 to 2.3 eV. So a high barrier or a small cross-section here doesn't show that the real capture is slow."}, "known_error": "A random sample, of 69 levels of 25 defects, was repeated in HSE06 in a cell about twice as large, at one k-point. In gaps over 2 eV the levels moved by 0.3% of the gap on average, the relaxation energies by 1.5% of their mean and the barriers by 5% of theirs. In narrower gaps those were 1.3%, 7% and 27%, the last mostly in a few cases. Cross-sections typically moved under twofold, but at worst by over 10⁵ (in Ge). By the later, fuller set of those repeats, about one in nine distances between the minima, and one in seven Huang–Rhys factors, moved by 10% or more. Searching 26 crossings in all coordinates changed their barriers by about 20% of their mean, and lowered 5 by over 0.1 eV. In a small cell, VASP's HSE06 repeated 172 sums of the two relaxation energies to 0.3% of their mean in the wider gaps, and to 0.5% in the narrower. In one more it ended in another electronic state, and was 55% higher. A barrier that rests on an extended curve is rough. Searching 61 defects again, with three times the random moves, found a lower state at 7 of their 183 stable charges (4%).", "definitions": "Q is the mass-weighted distance along the straight line from the higher charge's minimum (x = 0) to the lower's (x = 1). A charge's relaxation energy is its energy at the other's structure above its own minimum. Its phonon energy is from the cell's curvature along Q about that minimum, and its Huang–Rhys factor counts the phonons in its relaxation. A barrier on the curves is the least classical energy at which the two states meet, with the carrier at its band's edge. Tunnelling or a crossing off the line can make a real activation energy far lower, and a repulsive centre's field adds to it. Marcus's is (released − λ)²/4λ, for the mean relaxation energy λ, where the two are within twofold. A capture is inverted if it releases more than the final charge's relaxation energy. Light's energies are vertical ones, between the level and that band's edge. They're given where they lie in the gap and both charges keep the carrier on the defect, and don't show that it glows. A width is at half height, for a Gaussian. It takes one vibration along the line for all those in the cell, and so is narrower than they would give wherever soft and stiff ones both take part. A cross-section is for direct capture by many phonons alone, into one final structure, and is the coefficient over √(3kT/m), with the density-of-states mass. It leaves out capture through excited or hydrogen-like states, other vibrations, Auger capture and light, so a real one can be far larger. The carrier is taken to be in its band, though many oxides trap holes by themselves. A host's atom between the sites, with an empty site beside it, has sometimes just swung aside by about 1 Å, with its bonds whole. A small v is a vacancy.", "notes_with_values_in_HSE06_unless_they_name_another_method": ["Some of these results are doubtful; see the notes after them."], "band_gap_eV": {"HSE06": 3.02, "DD-r²SCAN": 4.08, "HISS": 4.04, "r²SCAN": 1.79}, "level_above_valence_band_eV": {"HSE06": 1.3, "DD-r²SCAN": 1.87, "HISS": 1.83, "r²SCAN": 0.33}, "distance_between_the_minima_u½Å": {"HSE06": 3.23, "DD-r²SCAN": 3.33, "HISS": 3.28, "r²SCAN": 3.47}, "longest_move_of_an_atom_Å": {"HSE06": 0.28, "DD-r²SCAN": 0.29, "HISS": 0.26, "r²SCAN": 0.32}, "part_of_each_relaxation_energy_from_ions_beyond_the_cell_eV": 0.26, "states": [{"charge": 1, "net_spin_μB": 1, "structure_in_HSE06": "One O lies between the sites, with 1 O at 1.30 Å and 1 In at 2.37 Å. One Al lies on a 5-fold site of Ga, with 5 O at 1.76 to 2.09 Å. A 5-fold site of Zn is empty, 1.33 Å from the O and 3.34 Å from the Al. A 4-fold site of O is empty, 1.33 Å from the O and 3.90 Å from the Al. The two empty sites are 1.98 Å apart. Those two atoms are 4.24 Å apart.", "relaxation_is_a_rough_one_from_an_extended_curve_in": "r²SCAN", "relaxation_energy_eV": {"HSE06": 1.26, "DD-r²SCAN": 1.44, "HISS": 1.57, "r²SCAN": 0.7}, "phonon_energy_meV": {"HSE06": 31, "DD-r²SCAN": 31, "HISS": 32, "r²SCAN": 23}, "Huang_Rhys_factor": {"HSE06": 36.0, "DD-r²SCAN": 41.0, "HISS": 44.0, "r²SCAN": 23.0}}, {"charge": 0, "net_spin_μB": 0, "structure_in_HSE06": "One O lies between the sites, with 1 O at 1.46 Å and 1 In at 2.10 Å. One Al lies on a 5-fold site of Ga, with 5 O at 1.76 to 2.09 Å. A 5-fold site of Zn is empty, 1.49 Å from the O and 3.35 Å from the Al. A 4-fold site of O is empty, 1.12 Å from the O and 3.91 Å from the Al. The two empty sites are 1.98 Å apart. Those two atoms are 4.31 Å apart.", "relaxation_energy_eV": {"HSE06": 1.57, "DD-r²SCAN": 1.66, "HISS": 1.73, "r²SCAN": 1.28}, "phonon_energy_meV": {"HSE06": 34, "DD-r²SCAN": 34, "HISS": 36, "r²SCAN": 27}, "Huang_Rhys_factor": {"HSE06": 43.0, "DD-r²SCAN": 45.0, "HISS": 45.0, "r²SCAN": 42.0}}], "electron_capture": {"reaction": "Al_Ga–v_Zn(+1) + e⁻ → Al_Ga–v_Zn(0)", "centre": "attractive", "energy_released_eV": {"HSE06": 1.72, "DD-r²SCAN": 2.21, "HISS": 2.21, "r²SCAN": 1.47}, "barrier_rests_on_an_extended_curve_in": "r²SCAN", "barrier_on_the_curves_eV": {"HSE06": 0.0, "DD-r²SCAN": 0.05, "HISS": 0.03, "r²SCAN": 0.01}, "Marcus's_barrier_eV": {"HSE06": 0.02, "DD-r²SCAN": 0.07, "HISS": 0.05, "r²SCAN": 0.06}, "emitted_light_eV": {"HSE06": 0.15, "DD-r²SCAN": 0.55, "HISS": 0.48, "r²SCAN": 0.18}, "absorbed_light_that_frees_the_carrier_eV": {"HSE06": 2.99, "DD-r²SCAN": 3.65, "HISS": 3.78}, "doubts_on_the_cross_section": "The coupling was taken at a minimum beyond the stretch over which the curves follow one orbital, so it may be another orbital's. An attractive centre often captures much faster through its hydrogen-like states.", "direct_multiphonon_cross_section_at_300_K_cm²": {"HSE06": 3.9e-15, "DD-r²SCAN": 1.3e-15, "HISS": 1.7e-15, "r²SCAN": 4.4e-15}, "its_range_among_the_hybrids_in_decades": 0.5, "in_HSE06": {"coupling_eV_per_u½Å": 0.0074, "coupling_taken_at": "Al_Ga–v_Zn(0)", "Sommerfeld_factor_at_300_K": 6.9, "coefficient_at_300_K_cm³_per_s": 9.2e-08, "cross_section_cm²": {"150 K": 8.7e-15, "450 K": 2.4e-15}, "its_activation_energy_near_300_K_eV": -0.03}}, "hole_capture": {"reaction": "Al_Ga–v_Zn(0) + h⁺ → Al_Ga–v_Zn(+1)", "centre": "neutral", "energy_released_eV": {"HSE06": 1.3, "DD-r²SCAN": 1.87, "HISS": 1.83, "r²SCAN": 0.33}, "barrier_rests_on_an_extended_curve_in": "HSE06, DD-r²SCAN, HISS and r²SCAN", "barrier_on_the_curves_eV": {"HSE06": 0.0, "DD-r²SCAN": 0.05, "HISS": 0.02, "r²SCAN": 0.07}, "Marcus's_barrier_eV": {"HSE06": 0.0, "DD-r²SCAN": 0.02, "HISS": 0.01, "r²SCAN": 0.11}, "emitted_light_eV": {"DD-r²SCAN": 0.43, "HISS": 0.27}, "absorbed_light_that_frees_the_carrier_eV": {"HSE06": 2.87, "DD-r²SCAN": 3.53, "HISS": 3.56, "r²SCAN": 1.61}, "direct_multiphonon_cross_section_at_300_K_cm²": {"HSE06": 9.9e-15, "DD-r²SCAN": 3e-15, "HISS": 7.1e-15, "r²SCAN": 1.3e-15}, "its_range_among_the_hybrids_in_decades": 0.5, "in_HSE06": {"coupling_eV_per_u½Å": 0.017, "coupling_taken_at": "Al_Ga–v_Zn(+1)", "Sommerfeld_factor_at_300_K": 1.0, "coefficient_at_300_K_cm³_per_s": 8e-08, "cross_section_cm²": {"150 K": 1.6e-14, "450 K": 6.9e-15}, "its_activation_energy_near_300_K_eV": -0.02}}, "agreement_between_methods": {"the_level_lies": {"in the gap's lower half": "HSE06, DD-r²SCAN, HISS and r²SCAN"}, "the_lower_barrier_on_the_curves_is": {"neither, within 0.05 eV or both too high": "HSE06, DD-r²SCAN and HISS", "the electron's": "r²SCAN"}, "the_electron's_capture_is": {"inverted": "HSE06, DD-r²SCAN, HISS and r²SCAN"}, "the_hole's_capture_is": {"inverted": "HSE06, DD-r²SCAN and HISS", "not inverted": "r²SCAN"}, "range_of_λ_among_the_hybrids_as_percent_of_its_mean": 15}, "atoms_in_HSE06": {"orbital_that_takes_the_carrier": "By Löwdin's projections at x = 0.5 and one k-point, which can make like atoms differ, it has 50% on O1 (mostly p) and 31% on O2 (mostly p), and 1% on the half of the atoms that is furthest from the defect.", "bonds_and_near_distances_that_change_most_Å_from_+1_to_0": ["In2–O1 2.372 → 2.101", "O1–O2 1.304 → 1.461", "Zn1–O2 2.196 → 2.045", "O12–Ga3 2.385 → 2.266", "O9–O2 2.948 → 3.064", "Ga1–O2 2.034 → 1.931", "O7–O2 3.215 → 3.290", "Ga2–O13 2.328 → 2.256", "O7–O3 3.650 → 3.709"], "columns": "atom | place at x = 0, in Å from the defect's middle | move to x = 1, in Å | moments at x = 0 and 1, in μB | Bader charges likewise", "nearest_atoms": ["O1 | 1.40 -0.34 -0.27 | 0.00 0.12 -0.25 | 0.55 0.00 | -0.30 -0.67", "Al1 | -2.68 0.09 0.81 | -0.01 0.00 0.00 | 0.00 0.00 | 2.57 2.57", "O2 | 2.20 -0.68 0.70 | 0.00 0.00 -0.08 | 0.35 0.00 | -0.49 -0.74", "O3 | -1.25 -0.92 1.01 | -0.02 -0.01 0.01 | 0.00 0.00 | -1.48 -1.48", "O4 | -4.26 -0.77 1.03 | -0.01 0.00 0.00 | 0.00 0.00 | -1.47 -1.48", "O5 | -2.72 1.93 0.92 | -0.01 0.00 0.01 | 0.00 0.00 | -1.47 -1.47", "O6 | -2.65 0.09 -1.12 | 0.01 0.01 0.01 | 0.00 0.00 | -1.42 -1.42", "O7 | 0.73 2.15 1.15 | -0.02 0.06 0.04 | 0.01 0.00 | -1.31 -1.31", "O8 | -2.73 0.13 2.89 | -0.01 0.00 0.01 | 0.00 0.00 | -1.40 -1.40", "In1 | -1.15 -0.91 -2.30 | 0.05 0.01 0.06 | 0.00 0.00 | 1.94 1.95", "In2 | 2.43 -0.89 -2.34 | -0.02 0.00 0.10 | 0.02 0.00 | 1.97 1.96", "In3 | 0.66 2.20 -2.34 | 0.03 -0.05 0.09 | 0.00 0.00 | 1.94 1.95", "O9 | 0.78 0.15 3.14 | -0.03 0.02 0.04 | 0.01 0.00 | -1.32 -1.32", "O10 | 2.23 1.05 -3.12 | 0.02 0.01 -0.03 | 0.00 0.00 | -1.29 -1.29", "O11 | 2.32 -2.75 -1.24 | 0.01 -0.10 -0.04 | 0.02 0.00 | -1.29 -1.31", "Zn1 | 2.27 -2.87 0.75 | -0.01 0.16 -0.05 | 0.02 0.00 | 1.37 1.36", "Ga1 | 4.03 0.22 0.74 | -0.10 -0.04 -0.03 | 0.01 0.00 | 1.99 1.99", "O12 | 2.25 -0.85 -5.47 | -0.01 0.00 -0.08 | 0.00 0.00 | -1.34 -1.34", "O13 | 0.60 2.01 -5.50 | 0.00 -0.01 -0.05 | 0.00 0.00 | -1.34 -1.34", "Ga2 | 0.62 2.00 -7.83 | -0.01 0.01 0.02 | 0.00 0.00 | 1.98 1.98", "Ga3 | 2.25 -0.84 -7.86 | 0.00 0.00 0.04 | 0.00 0.00 | 1.98 1.98"]}, "curves_in_HSE06": {"columns": "x | Q in u½Å | the cell's energy in eV above its own minimum, of Al_Ga–v_Zn(+1) | of Al_Ga–v_Zn(0). Brackets mark a point that the curve leaves out, as one charge's electrons are changing their state there or before it, and a dash one that wasn't obtained.", "points": ["-1.40 | -4.53 | 2.604 | –", "-1.04 | -3.36 | 1.407 | (4.551)", "-0.69 | -2.23 | 0.608 | (3.402)", "-0.34 | -1.11 | 0.148 | 2.298", "0.00 | 0.00 | 0.000 | 1.311", "0.25 | 0.81 | 0.075 | 0.750", "0.50 | 1.62 | 0.292 | 0.339", "0.75 | 2.42 | 0.628 | 0.086", "1.00 | 3.23 | (1.004) | 0.000", "1.32 | 4.26 | (1.389) | 0.148", "1.64 | 5.31 | – | 0.610", "1.96 | 6.35 | – | 1.408", "2.30 | 7.42 | – | 2.604"]}, "host_crystal": {"primitive_cell_Å": ["6.6346 0.0248 0.0275", "-1.6479 2.8543 0.0000", "1.6985 0.9806 8.6074"], "supercell_matrix": [[-2, -3, 1], [0, 3, -1], [-1, -3, -1]], "nearest_image_Å": 13.2, "means_over_directions_in_r²SCAN": {"optical_permittivity": 4.05, "static_permittivity": 11.9, "mean_longitudinal_optical_phonon_meV": 70}, "masses_of_one_band_and_valley_in_HSE06": {"electron": {"density_of_states": 0.25, "harmonic_mean": 0.25}, "hole": {"density_of_states": 2.1, "harmonic_mean": 1.7}}}, "notes_on_the_results": {"notes_with_values_in_HSE06_unless_they_name_another_method": ["Al_Ga–v_Zn(0) is never the lowest charge (a negative U), by at least 0.08 eV: +1 and -2 are equal at 1.21 eV from the valence band's edge.", "In r²SCAN the search's lowest Al_Ga–v_Zn(0) had a net spin of 2 μB, but that method's values here are at HSE06's spin.", "In HSE06 the carrier changes its orbital on the defect between the minima. The curves keep to one orbital, so barriers beyond that change are less sure."]}, "run_times": ["HSE06 relaxation and search for lower electronic states in our DFT code, 3 runs (167 atoms): 25 to 50 s each on one H100.", "HSE06 in our DFT code: both charges' relaxations, the points of both curves, and the searches for lower electronic states (167 atoms): 218 s on one H100.", "HSE06 relaxation of the perfect supercell, and band edges in the primitive cell, in our DFT code (168 atoms): 20 s on one H200.", "HSE06 electron–phonon couplings with the band edges in our DFT code (167 atoms): 177 s on one H100.", "DD-r²SCAN in our DFT code: both charges' relaxations, the points of both curves, and the searches for lower electronic states (167 atoms): 293 s on one H100.", "DD-r²SCAN relaxation of the perfect supercell, and band edges in the primitive cell, in our DFT code (168 atoms): 27 s on one H200.", "HISS in our DFT code: both charges' relaxations, the points of both curves, and the searches for lower electronic states (167 atoms): 337 s on one H100.", "HISS relaxation of the perfect supercell, and band edges in the primitive cell, in our DFT code (168 atoms): 41 s on one H200.", "r²SCAN in our DFT code: both charges' relaxations, the points of both curves, and the searches for lower electronic states (167 atoms): 1,203 s on 32 vCPUs (AMD EPYC 9755).", "r²SCAN relaxation of the perfect supercell, and band edges in the primitive cell, in our DFT code (168 atoms): 18 s on 32 vCPUs (AMD EPYC)."]}